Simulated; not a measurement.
{"material": "amorphous Ag₁₀Se₉₀", "nominal_atomic_percent": {"Ag": 10.0, "Se": 90.0}, "how_its_cells_were_made": "The learned potential PET-MAD-S 1.6 cooled 6 melts of about 100 atoms (starting temperature 700 to 800 K) at 5.1 to 6 K/ps, under 1 GPa and with its pressure corrected to DFT's, to 45% of their starting temperature, and then to 300 K in a few ps. VASP, in r²SCAN+rVV10 without spin, then relaxed each glass's atoms and volume at 0 K. The melts were cooled under a load, which was chosen to bring six trial glasses near their measured densities. So fast a quench leaves more disorder than a real glass has, and the composition may really crystallise or unmix.", "cell": "Number 1 of 6. One cell's values scatter about the glass's.", "atoms_in_the_cell": {"Ag": 10, "Se": 90}, "structure": {"method": "A learned potential's quench, last relaxed in r²SCAN+rVV10 by our DFT code.", "cubic_cell_side_angstrom": 14.137, "positions_angstrom": {"Ag": [[2.66, 0.58, 1.05], [10.45, 9.12, 1.2], [5.35, 0.17, 5.54], [1.42, 0.73, 5.35], [4.67, 13.85, 2.82], [6.27, 13.59, 12.28], [4.59, 4.48, 0.74], [7.6, 13.09, 2.66], [2.93, 11.22, 2.78], [7.78, 8.0, 1.04]], "Se": [[7.27, 4.29, 3.32], [4.63, 1.62, 12.12], [5.92, 9.25, 2.5], [12.92, 9.25, 12.17], [10.86, 2.69, 10.0], [4.99, 8.4, 5.93], [11.54, 4.23, 13.13], [7.77, 0.74, 4.58], [0.11, 3.17, 9.64], [13.81, 1.38, 12.59], [1.23, 8.8, 6.46], [12.79, 9.78, 8.95], [1.04, 5.17, 3.92], [6.74, 2.87, 11.4], [4.78, 1.9, 0.31], [13.28, 11.5, 11.69], [7.97, 2.88, 13.29], [5.34, 4.85, 7.5], [6.12, 1.48, 8.04], [10.64, 6.33, 10.47], [3.74, 2.8, 3.54], [9.18, 8.88, 13.05], [10.05, 6.74, 2.22], [0.34, 2.18, 0.61], [3.27, 7.58, 12.91], [3.56, 11.57, 11.81], [3.21, 4.48, 10.94], [6.6, 10.95, 3.99], [13.94, 4.93, 8.1], [11.89, 11.73, 8.05], [5.31, 8.45, 8.24], [10.1, 5.58, 5.77], [2.42, 2.78, 9.5], [0.31, 9.88, 4.67], [1.56, 13.49, 3.16], [2.15, 8.49, 2.42], [3.55, 2.08, 5.8], [11.31, 12.84, 11.89], [9.59, 11.71, 10.71], [1.72, 12.72, 13.65], [7.25, 2.09, 2.66], [0.01, 0.51, 7.55], [11.3, 12.04, 4.49], [13.38, 6.34, 4.97], [10.63, 12.09, 0.66], [9.53, 4.58, 9.42], [1.82, 4.03, 0.45], [9.61, 8.14, 7.89], [8.9, 7.0, 4.23], [14.08, 3.06, 3.85], [2.3, 10.3, 10.35], [0.34, 5.91, 0.4], [0.6, 6.71, 9.44], [12.5, 2.0, 6.61], [8.66, 0.49, 12.89], [11.97, 14.01, 3.44], [1.47, 0.09, 11.86], [7.87, 0.25, 9.02], [4.83, 4.82, 3.63], [7.37, 11.05, 7.59], [3.02, 11.33, 8.18], [5.85, 12.68, 0.68], [6.86, 5.62, 0.09], [6.43, 6.23, 11.96], [8.56, 9.52, 6.26], [12.79, 8.14, 3.71], [13.48, 5.4, 12.51], [8.62, 13.08, 7.21], [13.01, 8.92, 0.37], [1.1, 9.89, 0.92], [4.74, 10.65, 0.79], [9.99, 5.97, 12.7], [4.55, 11.87, 4.81], [6.97, 3.38, 6.79], [9.57, 0.14, 0.93], [5.41, 8.31, 12.19], [4.29, 13.04, 8.98], [9.82, 11.21, 2.7], [8.19, 10.92, 12.43], [13.6, 13.26, 1.94], [12.0, 3.63, 2.93], [2.93, 6.35, 9.53], [10.68, 1.49, 8.0], [11.9, 8.17, 7.46], [13.58, 12.55, 6.61], [3.77, 7.07, 1.0], [2.93, 7.28, 5.75], [5.72, 11.77, 10.45], [10.37, 3.54, 4.66], [6.56, 6.5, 8.75]]}}, "density": {"method": "The volume that VASP's r²SCAN+rVV10 gave after the learned potential's quench.", "known_error": "It was about 4% under the measured density in 32 chalcogenide glasses and films.", "g_per_cm3": 4.81}, "thermal_conductivity": {"method": "Calculated by the harmonic theory of Allen and Feldman, in r²SCAN+rVV10 without spin, by our plane-wave PAW DFT code. That relaxed the cell's atoms again at its volume, to 0.003 eV/Å, and found its force constants by perturbation theory, at 420 eV and Γ. They were interpolated to 4×4×4 wavevectors, with the long-ranged forces of the Born charges. A mode's diffusivity sums its couplings to the others by the heat flux, and we gave that sum's delta function a Gaussian's standard deviation of 0.34 meV, which is four spacings of the lower half of the modes. The modes have Bose–Einstein statistics, and the structure is frozen at every temperature. Anharmonicity, the long free paths of sound waves, any electrons' heat and a film's interfaces are left out.", "known_error": "It usually reads low, and it failed its check on changes. For about 35 chalcogenide glasses and films at room temperature, it gave a median of about 0.75 of the measured value, and 0.6 to 1.15 for eight in ten. Most bulk selenides read about 0.7, as did Ge₂Sb₂Te₅, the best-measured film, while one laboratory's films and two Te-rich glasses mostly read high. It followed the changes among bulk Ge–Ga–Se glasses, but among like tellurides it did worse than assuming none. Other temperatures are unchecked, and many such glasses soften or crystallise below 600 K.", "at_300_k_w_per_m_k": 0.135, "along_x_y_and_z_at_300_k_w_per_m_k": [0.137, 0.15, 0.118], "by_temperature_w_per_m_k": {"100 K": 0.126, "150 K": 0.131, "200 K": 0.134, "250 K": 0.135, "300 K": 0.135, "400 K": 0.136, "500 K": 0.136, "600 K": 0.136}}, "dielectric_response": {"method": "Perturbation theory in r²SCAN+rVV10 by our DFT code, on one shifted k-point, with the ions' part from the harmonic modes at Γ. One soft mode can dominate that part in a cell.", "known_error": "These weren't checked against measurements, and defect levels in a quenched cell's gap can inflate them. In 99 chalcogenide cells the electronic constant was a median 6% above that of a method in VASP, and the static one 9%.", "electronic_dielectric_constant": 9.2, "static_dielectric_constant": 15.4, "mean_born_charges_e": {"Ag": 0.89, "Se": -0.1}}, "run_times": ["r²SCAN+rVV10 relaxation, perturbation theory with a field and Allen–Feldman sums in our DFT code (100 atoms): 3,510 s on 16 vCPUs (AMD EPYC)."]}